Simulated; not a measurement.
{"formula": "BaIn2Te4", "space_group": "Cccm", "property": "spin–orbit splittings at the band edges", "method": {"name": "r²SCAN with spin–orbit coupling", "program": "dft", "known_error": "In our tests on 11 semiconductors with no atom heavier than tellurium, r²SCAN's split-off energies were typically 5% under the measured ones (in Carrier and Wei, arXiv:cond-mat/0403409), while its gaps are usually too narrow, and its spin splittings have had only one test against measurement (Sakano et al., arXiv:1205.3005)."}, "notes": ["The bands, and so the gap, were made self-consistent with spin–orbit coupling, with no atom moved.", "The crystal has an inversion, which with time reversal keeps every level twofold, so no band's spins are split.", "Coordinates of k are in the reciprocal axes of the conventional cell.", "The remaining notes are on the crystal's structure and ground state.", "The gap in r²SCAN+rVV10 is typically 20 to 30% too narrow, by our tests.", "With spin–orbit coupling a gap in r²SCAN+rVV10 is usually too narrow, so it needn't be nearer the real one than the gap without."], "structure": {"cell": {"a": 7.177, "b": 12.089, "c": 12.185}, "sites": [["Ba", "4a", 0, 0, 0.25], ["In", "8l", 0.0017, 0.2611, 0], ["Te", "8k", 0.25, 0.25, 0.1787], ["Te", "8l", 0.2343, 0.9284, 0]], "relaxed_in": "r²SCAN+rVV10", "starting_structure": "a calculated one from the Materials Project"}, "values": {"r²SCAN_gap_without_the_coupling_eV": 1.27, "r²SCAN_gap_with_the_coupling_eV": 1.07, "valence_top_at": "Γ", "conduction_bottom_at": "zone-boundary point k = (0, 1, 0)", "valence_spin_splitting_meV": 0, "valence_spin_splitting_coefficient_α_eV_Å": 0, "conduction_spin_splitting_meV": 0, "conduction_spin_splitting_coefficient_α_eV_Å": 0}, "ground_state": {"method": "r²SCAN+rVV10", "program": "dft", "energy_above_hull_meV_per_atom": 0, "magnetic_order": "none"}, "notes_on_the_results": {"notes": ["Without the coupling, neither edge is a threefold level that lies clear of the other bands, so no split-off energy is given."]}, "run_times": {"this_property": ["r²SCAN single point, 2 runs (14 atoms): 12 s (16 k-points) and 16 s (81 k-points) on 4 vCPUs (Intel Xeon 6975P-C).", "r²SCAN single point with band energies, 3 runs (14 atoms, 16 k-points): from 12 s (bands at 17 k-points) to 31 s (bands at 8 k-points) on 4 vCPUs, summing to 67 s.", "r²SCAN+SOC single point with band energies (14 atoms, 16 k-points, with a search for the band edges over many further k-points): 33 s on 16 vCPUs (AMD EPYC).", "Together these used 15 vCPU-minutes."]}}